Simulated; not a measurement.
{"formula": "CaIrO3", "space_group": "Cmcm", "property": "Bader charges", "method": {"name": "r²SCAN, with Bader's analysis of the density", "program": "our DFT code", "known_error": "In our tests on over 100 crystals, our DFT code's and VASP's mean charges of an element differed by 0.01 e in the median, and by about 0.3 e at most, in perchlorates, where our DFT code's match a calculation with all the electrons."}, "notes": ["A Bader charge is not an oxidation state: in a salt it's usually smaller, and in an alloy it also counts how the atoms share the space.", "Our own script averages the atoms' charges, and gives any maximum of the density on a bond between two like atoms of a non-metal or metalloid to those atoms.", "Electrons between the atoms, as in an electride, count as an atom's unless the density has a maximum there.", "The values leave out spin–orbit coupling.", "The remaining notes are on the crystal's structure and ground state.", "Without a U, r²SCAN can turn an insulating oxide or halide with moments into a metal.", "The magnetic orders were compared without spin–orbit coupling, which is strong on Ir, and can change which is lowest.", "r²SCAN can give a metal moments that are too large, or that the real one lacks, and can choose the wrong order."], "caution": "The crystal's structure or ground state is in some doubt; see the notes after the results.", "structure": {"cell": {"a": 3.17, "b": 9.777, "c": 7.288}, "sites": [["Ca", "4c", 0, 0.2483, 0.25], ["Ir", "4a", 0, 0, 0], ["O", "4c", 0, 0.9217, 0.25], ["O", "8f", 0, 0.3745, 0.5506]], "relaxed_in": "r²SCAN", "starting_structure": "a measured one from the Crystallography Open Database"}, "values": {"mean_charges_e": {"Ca": 1.59, "Ir": 1.69, "O": -1.09}, "mean_basin_volumes_Å3": {"Ca": 10.7, "Ir": 12.3, "O": 11.1}}, "ground_state": {"method": "r²SCAN", "program": "our DFT code", "energy_above_hull_meV_per_atom": 0, "magnetic_order": "antiferromagnetic", "kind_of_order_is_decided_in_this_method": false}, "notes_on_the_results": {"notes": ["The remaining notes are on the crystal's structure and ground state.", "Learned potentials relaxed some other structures of this formula and put them higher, and DFT didn't calculate them, so one may still be lower.", "The magnetic order is undecided, since the lowest states are too close to rank with confidence.", "Spin–orbit coupling takes the ground state's density of states at the Fermi level from 0.24 to 0.34 per eV per atom."]}, "run_times": {"this_property": ["Our DFT code, r²SCAN single point with Bader charges (20 atoms, 432 k-points, spin-polarised): 38 s on 16 vCPUs (AMD EPYC)."]}}